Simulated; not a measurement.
{"formula": "RbReO4", "space_group": "I4_1/a", "property": "infrared spectrum", "method": {"name": "r²SCAN, from the harmonic vibrations at Γ and the Born charges", "program": "dft", "known_error": "In our tests of r²SCAN on 200 measured infrared and Raman lines of 41 crystals, half of the frequencies were within 1.6% and nine in ten within 7%, soft ones worst, but no intensity was compared with a measurement."}, "notes": ["By symmetry, the optical modes are 3Ag + 5Bg + 5Eg, seen in Raman spectra alone; 4Au + 4Eu, seen in infrared spectra alone; and 3Bu, seen in neither.", "Only a few kinds of bond are examined in naming a mode's motion, so it may also stretch others.", "The lines are at their harmonic, transverse frequencies. Stability away from Γ wasn't calculated. Intensities are areas, averaged over directions and for a mole of the formula as it's written. A relative one has the largest as 100, and is null where symmetry forbids the line. Brackets give the direction of the field that is absorbed. Only the main shares of the kinetic energy are given.", "The values leave out spin–orbit coupling.", "The remaining notes are on the crystal's structure and ground state.", "The gap in r²SCAN is typically 20 to 30% too narrow, by our tests."], "values": {"infrared_active_lines": 8, "strongest_line_cm-1": 924, "its_intensity_km_per_mol": 975, "total_intensity_km_per_mol": 1745, "highest_polar_longitudinal_frequency_cm-1": 970, "lines": [{"frequency_cm-1": 45, "symmetry": "Bg", "relative_intensity": null, "raman_active": true, "kinetic_energy": "Re 67%, O 18%", "motion": "shifts ReO₄ groups"}, {"frequency_cm-1": 61, "symmetry": "Eg", "relative_intensity": null, "raman_active": true, "kinetic_energy": "Re 56%, Rb 22%, O 22%", "motion": "shifts ReO₄ groups"}, {"frequency_cm-1": 76, "symmetry": "Eu (⊥ c)", "relative_intensity": 4, "raman_active": false, "kinetic_energy": "O 56%, Rb 36%"}, {"frequency_cm-1": 76, "symmetry": "Eg", "relative_intensity": null, "raman_active": true, "kinetic_energy": "Rb 71%, Re 19%"}, {"frequency_cm-1": 94, "symmetry": "Au (∥ c)", "relative_intensity": 2, "raman_active": false, "kinetic_energy": "Rb 74%, Re 20%"}, {"frequency_cm-1": 99, "symmetry": "Eu (⊥ c)", "relative_intensity": 3, "raman_active": false, "kinetic_energy": "O 50%, Rb 38%"}, {"frequency_cm-1": 102, "symmetry": "Bg", "relative_intensity": null, "raman_active": true, "kinetic_energy": "Rb 85%"}, {"frequency_cm-1": 116, "symmetry": "Ag", "relative_intensity": null, "raman_active": true, "kinetic_energy": "O 100%", "motion": "turns ReO₄ groups"}, {"frequency_cm-1": 136, "symmetry": "Bu", "relative_intensity": null, "raman_active": false, "kinetic_energy": "O 100%", "motion": "turns ReO₄ groups"}, {"frequency_cm-1": 137, "symmetry": "Eg", "relative_intensity": null, "raman_active": true, "kinetic_energy": "O 90%", "motion": "turns ReO₄ groups"}, {"frequency_cm-1": 308, "symmetry": "Au (∥ c)", "relative_intensity": 5, "raman_active": false, "kinetic_energy": "O 88%", "motion": "bends ReO₄ groups"}, {"frequency_cm-1": 319, "symmetry": "Eu (⊥ c)", "relative_intensity": 7, "raman_active": false, "kinetic_energy": "O 86%", "motion": "bends ReO₄ groups"}, {"frequency_cm-1": 334, "symmetry": "Bg", "relative_intensity": null, "raman_active": true, "kinetic_energy": "O 93%", "motion": "bends ReO₄ groups"}, {"frequency_cm-1": 343, "symmetry": "Ag", "relative_intensity": null, "raman_active": true, "kinetic_energy": "O 100%", "motion": "bends ReO₄ groups"}, {"frequency_cm-1": 349, "symmetry": "Eg", "relative_intensity": null, "raman_active": true, "kinetic_energy": "O 89%", "motion": "bends ReO₄ groups"}, {"frequency_cm-1": 353, "symmetry": "Bg", "relative_intensity": null, "raman_active": true, "kinetic_energy": "O 97%", "motion": "bends ReO₄ groups"}, {"frequency_cm-1": 358, "symmetry": "Bu", "relative_intensity": null, "raman_active": false, "kinetic_energy": "O 100%", "motion": "bends ReO₄ groups"}, {"frequency_cm-1": 361, "symmetry": "Au (∥ c)", "relative_intensity": 0, "raman_active": false, "kinetic_energy": "O 98%", "motion": "bends ReO₄ groups"}, {"frequency_cm-1": 915, "symmetry": "Eg", "relative_intensity": null, "raman_active": true, "kinetic_energy": "O 88%", "motion": "stretches Re–O antisymmetrically"}, {"frequency_cm-1": 915, "symmetry": "Au (∥ c)", "relative_intensity": 57, "raman_active": false, "kinetic_energy": "O 89%", "motion": "stretches Re–O antisymmetrically"}, {"frequency_cm-1": 924, "symmetry": "Eu (⊥ c)", "relative_intensity": 100, "raman_active": false, "kinetic_energy": "O 88%", "motion": "stretches Re–O antisymmetrically"}, {"frequency_cm-1": 938, "symmetry": "Bg", "relative_intensity": null, "raman_active": true, "kinetic_energy": "O 88%", "motion": "stretches Re–O antisymmetrically"}, {"frequency_cm-1": 998, "symmetry": "Ag", "relative_intensity": null, "raman_active": true, "kinetic_energy": "O 100%", "motion": "stretches Re–O symmetrically"}, {"frequency_cm-1": 999, "symmetry": "Bu", "relative_intensity": null, "raman_active": false, "kinetic_energy": "O 100%", "motion": "stretches Re–O symmetrically"}]}, "structure": {"origin_choice": 2, "cell": {"a": 5.89, "c": 12.98}, "sites": [["Rb", "4a", 0, 0.25, 0.125], ["Re", "4b", 0, 0.25, 0.625], ["O", "16f", 0.1181, 0.0399, 0.7012]], "relaxed_in": "r²SCAN", "starting_structure": "a calculated one from the Materials Project"}, "ground_state": {"method": "r²SCAN", "program": "dft", "energy_above_hull_meV_per_atom": 0, "magnetic_order": "none"}, "notes_on_the_results": {"notes": ["The Born charges, as means over directions and each element's atoms, are 1.38 for Rb, 3.33 for Re and −1.18 for O. A line's dipole needn't follow from the mean Born charges, since their principal values run from −2.34 to −0.57 for O."]}, "run_times": {"this_property": ["r²SCAN DFPT Γ-point phonons, permittivity and Born charges with their ground state (12 atoms, 4×4×4 k-mesh, further k-points of its own for the field's response): 41 s on 4 vCPUs (AMD EPYC 9R45)."]}}